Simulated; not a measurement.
{"series": "Decomposition of M(CH3O)5 in the gas", "what_changes": "the metal M", "about": "These values are gathered from the members' own records, and the series may have further members that aren't given here. A pair of members is compared in the methods that have both. The methods disagree on it if two put it in opposite orders, each by more than any stated margin, and it's otherwise too close to tell if one is within that margin. Signs are counted likewise. A percentage is null where the mean size is within the margin. Agreement between methods doesn't show that they're right.", "quantities": [{"quantity": "log10 of the forward rate per second of the first step of decomposition, or of a ceiling on it, at 300 °C", "methods_and_checks": ["Single points in Gaussian bases in the DFT code, on PBE0-D3(BJ) structures, for the single steps that a search with the learned potential OrbMol-v2 found likeliest. Saddles have transition-state theory's rates, and bonds that break without one a ceiling, from rejoining at every collision. The rates are for 10 Pa of the vapour in 100 Pa of N2, and are forward ones alone, so less is lost where the products rejoin. Surfaces, chains and routes of several steps aren't counted, and can be far faster. Against 5 measured rates of silanes' and aluminium alkyls' eliminations at high pressure, the rates were off by a mean factor of 18.1 in ωB97M-V, 19.8 in PBE0-D3(BJ) and 86.0 in r²SCAN-D4. As free-energy barriers, in ωB97M-V, 8 differences between them of over 0.2 eV (0.68 on average) were 29% off, and 100% had the right sign. So ωB97M-V missed our pass mark (tenfold, with differences under 50% off and 85% right in sign). No transition metal's rate was checked, nor the slowing at low pressure."], "members": [{"member": "Nb(CH3O)5", "note": "In ωB97M-V at 300 °C the fastest is Nb(CH3O)5 → Nb(CH3O)3(HCHO) + CH3OH, which has the rate of its saddle. Each channel is weighted by the share of the formula units that are in its reactant. Its own record has doubts.", "ωB97M-V": -4.1, "PBE0-D3(BJ)": -3.0, "r²SCAN-D4": -2.9, "ωB97M(2)": -3.9, "CCSD(T)": -3.8}, {"member": "Ta(CH3O)5", "note": "In ωB97M-V at 300 °C the fastest is Ta(CH3O)5 → Ta(CH3O)3(HCHO) + CH3OH, which has the rate of its saddle. Each channel is weighted by the share of the formula units that are in its reactant. Its own record has doubts.", "ωB97M-V": -5.4, "PBE0-D3(BJ)": -4.4, "r²SCAN-D4": -4.2, "ωB97M(2)": -5.1, "CCSD(T)": -5.3}], "agreement": {"margin": 0.5, "all methods": {"on_each_member's_sign": {"agree": 2, "disagree": 0}, "on_each_pair's_order": {"agree": 1, "disagree": 0}}, "PBE0-D3(BJ) against ωB97M-V": {"on_each_member's_sign": {"agree": 2, "disagree": 0}, "on_each_pair's_order": {"agree": 1, "disagree": 0}, "mean_difference": 1.05, "mean_absolute_difference_as_percent_of_the_mean_size": 22.1, "mean_absolute_difference_in_changes_between_members_as_percent_of_their_mean_size": 7.7}, "r²SCAN-D4 against ωB97M-V": {"on_each_member's_sign": {"agree": 2, "disagree": 0}, "on_each_pair's_order": {"agree": 1, "disagree": 0}, "mean_difference": 1.2, "mean_absolute_difference_as_percent_of_the_mean_size": 25.3, "mean_absolute_difference_in_changes_between_members_as_percent_of_their_mean_size": 0.0}, "ωB97M(2) against ωB97M-V": {"on_each_member's_sign": {"agree": 2, "disagree": 0}, "on_each_pair's_order": {"agree": 1, "disagree": 0}, "mean_difference": 0.25, "mean_absolute_difference_as_percent_of_the_mean_size": 5.3, "mean_absolute_difference_in_changes_between_members_as_percent_of_their_mean_size": 7.7}, "CCSD(T) against ωB97M-V": {"on_each_member's_sign": {"agree": 2, "disagree": 0}, "on_each_pair's_order": {"agree": 1, "disagree": 0}, "mean_difference": 0.2, "mean_absolute_difference_as_percent_of_the_mean_size": 4.2, "mean_absolute_difference_in_changes_between_members_as_percent_of_their_mean_size": 15.4}}}]}